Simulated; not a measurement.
{"formula": "NbFe2Pd6", "space_group": "C2/m", "property": "magnetocrystalline anisotropy and orbital moments", "method": {"name": "r²SCAN with spin–orbit coupling, in the projected form, by second variation, summed by tetrahedra", "program": "dft", "known_error": "On 20 ferromagnetic metals in our tests, given their measured structures and orders, it had the measured easy direction for 16 and the anisotropy constant within a factor of two for 10, but another order can reverse its sign. r²SCAN has no unique form for spins that can tilt. On 60 random magnets with small cells, in the DFT code but with smearing, older PAW data and coarser k-meshes, the spin–orbit part in its multicollinear form, which we trust less, differed from the projected form's by a median of 21%, and had the other sign for 6. In the projected form, second variation came within 10% of self-consistent runs for 56 of the 58 of those that had both."}, "notes": ["The anisotropy field is 2K/M, the magnetic hardness is √(K/μ₀M²), and the bound on the energy product is for a coercivity as large as that field.", "The anisotropy is for 0 K, and includes the dipolar energy. We haven't tested the orbital moments against measurements.", "An element's sites are numbered as they come in the structure.", "The remaining notes are on the crystal's structure and ground state.", "r²SCAN puts the magnetic metals Cr, Fe and Co too low in energy beside many of their compounds, so one that has been made can seem unstable, most of all where that element is among its competing phases.", "r²SCAN can give a metal moments that are too large, or that the real one lacks, and can choose the wrong order."], "structure": {"cell": {"a": 8.937, "b": 3.737, "c": 8.327, "beta": 108.48}, "sites": [["Nb", "2a", 0, 0, 0], ["Fe", "4i", -0.0009, 0, 0.3423], ["Pd", "4i", 0.3365, 0, 0.1152], ["Pd", "4i", 0.3397, 0, 0.7749], ["Pd", "4i", 0.3391, 0, 0.4482]], "relaxed_in": "r²SCAN", "starting_structure": "a calculated one from the Alexandria database"}, "values": {"anisotropy_constant_MJ_per_m3": 0.47, "anisotropy_energy_meV_per_magnetic_atom": 0.19, "easy_axis": "[1 0 0.44]", "hard_axis": "[−0.10 0 1]", "direction_is_clear_of_the_k_point_error": true, "anisotropy_field_T": 1.9, "magnetic_hardness_parameter": 1.24, "bound_on_the_energy_product_kJ_per_m3": 76, "spin_magnetisation_T": 0.62, "orbital_moments_μB": {"spins along [1 0 0.44]": {"Nb": -0.005, "Fe": 0.064, "Pd1": 0.005, "Pd2": 0.011, "Pd3": 0.03}, "spins along b": {"Nb": -0.01, "Fe": 0.061, "Pd1": 0.004, "Pd2": 0.008, "Pd3": 0.025}}}, "ground_state": {"method": "r²SCAN", "program": "dft", "energy_above_hull_meV_per_atom": 35, "magnetic_order": "ferromagnetic"}, "notes_on_the_results": {"notes": ["Spin–orbit coupling is added to the collinear state by second variation. In r²SCAN the spin moments within atomic spheres are Nb −0.25, Fe 3.34, Pd1 0.07, Pd2 0.11, Pd3 0.28 μB.", "The easiest direction is [1 0 0.44]. Spins along b cost 0.193 meV per magnetic atom more, and along [−0.10 0 1], the hardest, 0.428. The barrier between the first two is K = 0.47 MJ/m³, to within about 0.03 from the k-points and how they are summed.", "In meV per magnetic atom, the energy along b less that along [1 0 0.44] is made of +0.204 from spin–orbit coupling in second variation with smearing, +0.008 from removing the smearing and −0.019 from the dipolar fields between the atoms (without a sample's shape). Half the change in each element's spin–orbit energy is Nb +0.019, Fe +0.107, Pd +0.082. That splits what two elements cause together equally between them, and would add up to the first part if second order were exact.", "Orbital moments are means over a site's atoms, projected on orthogonalised (Löwdin) atomic orbitals, in second variation, and positive where parallel to the atom's spin.", "The dipolar part is summed over the spin density of the run without spin–orbit coupling. It leaves out each atom's field on itself, taking an atom to be all the points that lie nearest to it.", "In its projected form, r²SCAN sees the spin density only along the direction that is being tested, so a tilt of the spins away from that direction has no exchange field.", "The finest k-mesh has 2,400 points. The directions' energies are summed on it by tetrahedra, which have no smearing but converge more slowly with the k-mesh. The density, the spin and orbital moments and the elements' shares have a Gaussian smearing of 0.1 eV. The PAW data and the cutoff, of 561 eV, are the defaults of the DFT code."]}, "run_times": {"this_property": ["r²SCAN single point (9 atoms, 300 k-points, spin-polarised): 18 s on 8 vCPUs (Intel Xeon).", "NumPy and SciPy, dipolar sum over the spin density: 3 s on 8 vCPUs (Intel Xeon).", "r²SCAN single point with force-theorem magnetic anisotropy, continued from the converged state (9 atoms, 300 k-points, 2,400-point k-mesh for the non-self-consistent bands, spin-polarised): 5.0 min on 8 vCPUs (Intel Xeon).", "Together these used 43 vCPU-minutes."]}}